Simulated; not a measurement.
{"formula": "Cs2K3CuSb2", "space_group": "R-3m", "property": "effective masses", "method": {"name": "r²SCAN+rVV10 without spin–orbit coupling or phonons, as the bare bands' conductivity masses, averaged over each edge's carriers at 300 K", "program": "The DFT code and BoltzTraP2 26.3.1", "known_error": "We have no test on bands as narrow as its holes', whose masses depend strongly on the functional, and whose real carriers often hop as small polarons, while in our tests the electrons' masses of 12 semiconductors were 8% off HSE06's."}, "notes": ["A carrier's mass is the harmonic mean over directions.", "The distance to the next band is the least at one k-point, among the states within 0.1 eV of the edge.", "Spin–orbit coupling on its heavy atoms can change the masses markedly.", "Spin–orbit coupling splits a degenerate valence top, and can make the holes' density-of-states mass lighter.", "Coordinates of k are in the reciprocal axes of the conventional cell.", "The remaining notes are on the crystal's structure and ground state.", "The gap in r²SCAN+rVV10 is typically 20 to 30% too narrow, by our tests.", "With spin–orbit coupling a gap in r²SCAN+rVV10 is usually too narrow, so it needn't be nearer the real one than the gap without."], "values": {"electron_mass_mₑ": 0.26, "electron_masses_by_direction_mₑ": {"in the ab plane": 0.29, "along c": 0.2}, "electron_density_of_states_mass_mₑ": 0.25, "effective_density_of_conduction_states_at_300_K_per_cm3": 3.1e+18, "conduction_bottom_at": "Γ", "distance_to_the_next_conduction_band_eV": 0.49, "hole_mass_mₑ": 4.1, "hole_masses_by_direction_mₑ": {"in the ab plane": 5.2, "along c": 2.8}, "hole_density_of_states_mass_mₑ": 11, "effective_density_of_valence_states_at_300_K_per_cm3": 8.9e+20, "valence_top_at": "zone-boundary point k = (0, 0, 1.5)", "distance_to_the_next_valence_band_eV": 0.0}, "structure": {"cell": {"a": 6.11, "c": 27.984}, "sites": [["Cs", "6c", 0, 0, 0.1418], ["K", "3a", 0, 0, 0], ["K", "6c", 0, 0, 0.2858], ["Cu", "3b", 0, 0, 0.5], ["Sb", "6c", 0, 0, 0.4107]], "relaxed_in": "r²SCAN+rVV10", "starting_structure": "a calculated one from the Open Quantum Materials Database"}, "ground_state": {"method": "r²SCAN+rVV10", "program": "dft", "energy_above_hull_meV_per_atom": 24, "magnetic_order": "none"}, "notes_on_the_results": {"notes": ["Two bands meet at the valence top, to within 5 meV."]}, "run_times": {"this_property": ["r²SCAN+rVV10 single point with band energies, 2 runs (8 atoms, 32 k-points): 15 s (bands at 28 k-points) and 25 s (bands at 55 k-points) on 4 vCPUs (Intel Xeon).", "r²SCAN+rVV10 single point with band energies, 4 runs (8 atoms, 32 k-points): from 8 s (bands at 180 k-points) to 30 s (bands at 320 k-points) on 16 vCPUs (Intel Xeon), summing to 63 s.", "BoltzTraP2, band interpolation and Boltzmann transport (8 atoms, 5 bands, 482 irreducible k-points): 11 s on 4 vCPUs (Intel Xeon).", "Together these used 20 vCPU-minutes."]}}